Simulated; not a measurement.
{"material": "amorphous Zr₀.₇Ti₀.₃O₂ on Si", "family": "amorphous insulators on silicon, germanium and other cubic channels", "design": {"channel": "Si", "host": "Zr", "guest": "Ti", "share": 0.3, "nitrogen": 0}, "what": "one cell of amorphous Zr₀.₇Ti₀.₃O₂", "formula": "Ti10Zr23O66", "method": "Quenched from the melt with the learned potential PET-MAD, which also gave the vibrations, and relaxed with its cell in r²SCAN (our DFT code). The gap with vibrations is from one snapshot, so its difference from the gap at rest is noisy. A gap is at Γ. It passes over one filled level for every 20 anions, and up to as many empty ones that are spread over fewer than ten atoms. The optical permittivity is from r²SCAN in VASP.", "check_against_measurements": {"summary": "This method failed its check, against internal photoemission from one group on 12 channels and photoemission from seven groups on silicon. Between channels, a change in the insulator's conduction edge over the channel's valence edge was 0.68 eV off (root mean square), where 0.5 was allowed and predicting no change gives 0.70. A change of insulator was 0.69 eV off for electrons, against 0.64, and 0.87 for holes, against 0.92. Without silica, both were about twice as far off as predicting no change. Against internal photoemission, the conduction edges of insulators other than silica lay 0.5 eV too low on silicon, on average, and 0.5 eV too high on germanium. Barriers for holes were 0.7 eV too high on average, and Al₂O₃'s and HfO₂'s on silicon 0.9 to 2.3 eV too high. Nine of the alloy channels weren't compared, SiGe among them. The channel's gap, which the barrier for electrons subtracts, is unchecked, as are the density, the permittivity and the bonds.", "properties": {}}, "caveats": ["By our own rule, a cell is partly crystallised if its cations' strongest Bragg peak is over half a perfect crystal's. Glassy ones have 0.15 to 0.4 of it, and some lie between.", "The hybrid's gaps of these glasses can miss those of real films by about 2 eV either way. Silica's is 9.9 eV against a measured 8.9 (Afanas'ev and Stesmans, 2000)."], "quench_ps": 13.8, "partly_crystallised": false, "density_g_cm3": 4.893, "optical_permittivity_zz": 4.862, "gap_ev": {"r2scan": 3.49, "hse06": 4.695, "dielectric_dependent_pbe0": 5.031, "dielectric_dependent_pbe0_with_vibrations": 4.984}, "cations": {"Ti": {"anions_around": 5.7, "median_bond_angstrom": 1.954}, "Zr": {"anions_around": 6.826, "median_bond_angstrom": 2.132}}, "largest_force_left_ev_angstrom": 0.038, "structure_from_learned_potential": {"lattice_angstrom": [[10.738, 0.0, 0.0], [0.0, 10.738, 0.0], [0.0, 0.0, 10.738]], "sites_fractional": [["O", 0.9432, 0.2069, 0.0936], ["Ti", 0.7714, 0.2803, 0.2225], ["Zr", 0.0972, 0.0818, 0.7147], ["Zr", 0.7978, 0.5673, 0.5008], ["O", 0.5799, 0.4665, 0.8971], ["O", 0.3676, 0.6495, 0.1977], ["O", 0.4357, 0.7148, 0.9713], ["Zr", 0.5423, 0.6685, 0.2751], ["Ti", 0.1632, 0.9653, 0.0083], ["Zr", 0.3108, 0.4579, 0.2286], ["O", 0.2344, 0.8536, 0.1409], ["O", 0.8115, 0.842, 0.8022], ["Zr", 0.661, 0.9613, 0.1054], ["Zr", 0.1568, 0.4532, 0.9353], ["O", 0.4263, 0.0341, 0.844], ["O", 0.7291, 0.3218, 0.051], ["O", 0.4467, 0.3765, 0.6178], ["O", 0.3807, 0.3937, 0.0641], ["Zr", 0.9143, 0.5276, 0.7826], ["O", 0.1068, 0.0058, 0.488], ["Zr", 0.9041, 0.7804, 0.9636], ["Ti", 0.9474, 0.9003, 0.5365], ["O", 0.9715, 0.8608, 0.3633], ["O", 0.9403, 0.156, 0.7832], ["O", 0.0242, 0.9213, 0.9385], ["O", 0.5937, 0.9048, 0.9374], ["O", 0.9673, 0.4271, 0.9593], ["O", 0.8813, 0.4044, 0.2504], ["O", 0.6692, 0.42, 0.5349], ["Zr", 0.0129, 0.5148, 0.1968], ["O", 0.7969, 0.6242, 0.9233], ["O", 0.066, 0.2206, 0.3214], ["Zr", 0.1527, 0.9237, 0.317], ["O", 0.3433, 0.2942, 0.3327], ["O", 0.7608, 0.5986, 0.6825], ["O", 0.2732, 0.3241, 0.8556], ["O", 0.2709, 0.1324, 0.1053], ["Zr", 0.8631, 0.246, 0.9332], ["O", 0.078, 0.0151, 0.1619], ["O", 0.2482, 0.1888, 0.6436], ["O", 0.5728, 0.705, 0.7797], ["O", 0.8107, 0.7773, 0.5379], ["Zr", 0.6948, 0.0602, 0.4028], ["O", 0.5784, 0.5317, 0.123], ["O", 0.0262, 0.1984, 0.5737], ["O", 0.5947, 0.921, 0.6826], ["Ti", 0.3443, 0.7223, 0.5115], ["O", 0.6746, 0.1915, 0.6648], ["O", 0.2382, 0.7805, 0.4028], ["Ti", 0.288, 0.7171, 0.0585], ["O", 0.6163, 0.3425, 0.2559], ["O", 0.7162, 0.625, 0.3388], ["Zr", 0.6173, 0.0692, 0.8084], ["O", 0.4999, 0.1932, 0.0923], ["O", 0.3266, 0.8043, 0.6641], ["O", 0.0179, 0.6365, 0.6267], ["O", 0.1559, 0.5224, 0.3231], ["O", 0.1701, 0.3802, 0.5116], ["O", 0.8392, 0.0274, 0.5422], ["Zr", 0.2625, 0.3989, 0.6762], ["O", 0.1749, 0.5886, 0.0724], ["O", 0.1901, 0.09, 0.8863], ["O", 0.4967, 0.7362, 0.448], ["O", 0.5258, 0.1465, 0.3938], ["O", 0.533, 0.2446, 0.8523], ["Zr", 0.6149, 0.6424, 0.9668], ["Zr", 0.1613, 0.7114, 0.7361], ["Zr", 0.4401, 0.8412, 0.8237], ["Zr", 0.3631, 0.1866, 0.944], ["O", 0.9371, 0.675, 0.1344], ["Ti", 0.0958, 0.1937, 0.1652], ["O", 0.0332, 0.662, 0.8709], ["O", 0.2481, 0.8279, 0.9025], ["Ti", 0.7071, 0.7845, 0.692], ["O", 0.0521, 0.8915, 0.6809], ["Ti", 0.0785, 0.5291, 0.4911], ["O", 0.9259, 0.4326, 0.5491], ["Ti", 0.5593, 0.3744, 0.0581], ["O", 0.1437, 0.3656, 0.1251], ["O", 0.262, 0.5682, 0.8141], ["Zr", 0.8553, 0.2507, 0.5935], ["O", 0.7835, 0.2294, 0.4136], ["O", 0.8028, 0.3635, 0.7714], ["O", 0.73, 0.1066, 0.2205], ["O", 0.8343, 0.883, 0.1089], ["O", 0.4559, 0.5038, 0.3565], ["O", 0.739, 0.0955, 0.9472], ["Zr", 0.8338, 0.7671, 0.2707], ["O", 0.6384, 0.756, 0.1329], ["O", 0.2828, 0.0592, 0.3409], ["O", 0.6995, 0.8934, 0.3199], ["Zr", 0.6068, 0.3726, 0.7302], ["Zr", 0.5249, 0.3434, 0.4247], ["Ti", 0.4176, 0.1167, 0.2354], ["O", 0.4879, 0.9735, 0.1998], ["O", 0.953, 0.6063, 0.381], ["O", 0.2415, 0.5897, 0.5754], ["O", 0.0802, 0.4268, 0.7537], ["Zr", 0.1907, 0.1894, 0.4588]]}, "structure_after_r2scan": {"lattice_angstrom": [[11.103, 0.175, 0.096], [0.175, 10.776, -0.23], [0.096, -0.23, 10.314]], "sites_fractional": [["O", 0.9332, 0.2129, 0.1047], ["Ti", 0.7668, 0.2856, 0.226], ["Zr", 0.1099, 0.0773, 0.7122], ["Zr", 0.7862, 0.4904, 0.4427], ["O", 0.5757, 0.4685, 0.8779], ["O", 0.3706, 0.6362, 0.1732], ["O", 0.443, 0.7239, 0.959], ["Zr", 0.5424, 0.6616, 0.2642], ["Ti", 0.1597, 0.9502, 0.0039], ["Zr", 0.2952, 0.468, 0.2217], ["O", 0.2283, 0.8353, 0.1296], ["O", 0.8197, 0.83, 0.7946], ["Zr", 0.6605, 0.9683, 0.1131], ["Zr", 0.13, 0.463, 0.939], ["O", 0.4265, 0.0314, 0.839], ["O", 0.7177, 0.324, 0.059], ["O", 0.439, 0.3668, 0.6229], ["O", 0.3823, 0.3891, 0.0577], ["Zr", 0.9073, 0.5321, 0.7595], ["O", 0.1206, 0.0086, 0.4934], ["Zr", 0.8978, 0.773, 0.9705], ["Ti", 0.9604, 0.9024, 0.5369], ["O", 0.9904, 0.859, 0.3589], ["O", 0.9488, 0.1507, 0.7894], ["O", 0.0247, 0.9, 0.9445], ["O", 0.5984, 0.9122, 0.9372], ["O", 0.9543, 0.4206, 0.9491], ["O", 0.8748, 0.4114, 0.2679], ["O", 0.6408, 0.4279, 0.5459], ["Zr", 0.0066, 0.5244, 0.2145], ["O", 0.7921, 0.6216, 0.911], ["O", 0.0717, 0.227, 0.325], ["Zr", 0.1678, 0.9151, 0.315], ["O", 0.3466, 0.2999, 0.321], ["O", 0.7797, 0.6031, 0.6356], ["O", 0.2501, 0.3248, 0.8653], ["O", 0.2788, 0.1452, 0.1137], ["Zr", 0.8584, 0.2482, 0.9358], ["O", 0.0917, 0.0206, 0.1644], ["O", 0.2605, 0.1825, 0.646], ["O", 0.5884, 0.705, 0.7676], ["O", 0.8251, 0.8085, 0.5213], ["Zr", 0.6942, 0.0833, 0.4299], ["O", 0.5759, 0.5232, 0.1116], ["O", 0.0471, 0.2058, 0.5863], ["O", 0.605, 0.9169, 0.6737], ["Ti", 0.3481, 0.6914, 0.4917], ["O", 0.675, 0.1759, 0.652], ["O", 0.234, 0.7654, 0.4052], ["Ti", 0.2887, 0.6969, 0.0275], ["O", 0.6411, 0.3816, 0.3026], ["O", 0.7102, 0.6361, 0.3497], ["Zr", 0.6143, 0.0623, 0.8102], ["O", 0.5034, 0.1955, 0.0922], ["O", 0.3392, 0.7779, 0.6565], ["O", 0.022, 0.6498, 0.6266], ["O", 0.1491, 0.5238, 0.3382], ["O", 0.1805, 0.3724, 0.5093], ["O", 0.8631, 0.0436, 0.5412], ["Zr", 0.2609, 0.387, 0.6795], ["O", 0.1654, 0.5856, 0.0946], ["O", 0.1867, 0.0848, 0.8944], ["O", 0.4823, 0.7541, 0.4257], ["O", 0.5276, 0.1666, 0.4001], ["O", 0.5253, 0.2457, 0.8574], ["Zr", 0.6149, 0.6426, 0.9575], ["Zr", 0.1658, 0.7111, 0.7393], ["Zr", 0.4497, 0.8392, 0.8047], ["Zr", 0.3542, 0.1877, 0.9439], ["O", 0.9212, 0.6725, 0.1469], ["Ti", 0.0913, 0.1976, 0.1618], ["O", 0.0266, 0.6505, 0.8765], ["O", 0.2537, 0.8297, 0.8879], ["Ti", 0.7237, 0.7743, 0.6742], ["O", 0.0669, 0.8895, 0.6828], ["Ti", 0.0741, 0.5226, 0.51], ["O", 0.9307, 0.4247, 0.5581], ["Ti", 0.5479, 0.3689, 0.0287], ["O", 0.1341, 0.3672, 0.1236], ["O", 0.2569, 0.5889, 0.8622], ["Zr", 0.8763, 0.236, 0.6073], ["O", 0.7951, 0.2482, 0.4298], ["O", 0.7988, 0.3583, 0.7637], ["O", 0.7207, 0.1227, 0.233], ["O", 0.8264, 0.8831, 0.1203], ["O", 0.4169, 0.5272, 0.3792], ["O", 0.7391, 0.1007, 0.9415], ["Zr", 0.8292, 0.7778, 0.3025], ["O", 0.6306, 0.7572, 0.1329], ["O", 0.292, 0.0515, 0.34], ["O", 0.7027, 0.9175, 0.3367], ["Zr", 0.6069, 0.3556, 0.7188], ["Zr", 0.4986, 0.3583, 0.428], ["Ti", 0.4179, 0.1246, 0.2351], ["O", 0.4941, 0.9801, 0.2025], ["O", 0.9436, 0.5995, 0.3932], ["O", 0.2385, 0.5779, 0.5944], ["O", 0.0867, 0.4476, 0.7394], ["Zr", 0.1994, 0.1859, 0.4576]]}, "run_times": ["r²SCAN and HSE06 on the channel's crystal in our DFT code (8 atoms): 26 s on 16 vCPUs (Intel Xeon).", "melt, quench and vibrations of the glass with PET-MAD, 6 runs (99 atoms): 1,515 to 1,631 s each on 4 vCPUs (AMD EPYC).", "r²SCAN relaxation of the glass in our DFT code, 6 runs (99 atoms): 95 to 451 s each on 16 vCPUs (AMD EPYC, Intel Xeon).", "levels of the glass in our DFT code, once with HSE06 and twice with dielectric-dependent PBE0, 6 runs (99 atoms): 178 to 382 s each on 16 vCPUs (AMD EPYC, Intel Xeon).", "melt and quench of the insulator on the channel with PET-MAD, 10 runs (215 atoms): 474 to 1,211 s each on 16 vCPUs (AMD EPYC, Intel Xeon).", "r²SCAN relaxation of the stack in our DFT code, 10 runs (215 atoms): 147 to 498 s each on 16 vCPUs (AMD EPYC, Intel Xeon)."]}